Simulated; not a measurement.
{"formula": "Ti2Mn3Si4", "space_group": "Cmce", "property": "electric field gradients and quadrupole couplings", "method": {"name": "r²SCAN", "program": "dft", "known_error": "In our tests on 74 crystals, none a known magnet or with a U, 83 quadrupole couplings lay typically 10% from the measured ones, but small ones can be far off, and in four salts with nearly degenerate d orbitals Fe's Mössbauer splittings were mostly 1.6 to 3 times too large."}, "notes": ["The gradients are for atoms at rest. Vzz is the tensor's principal value of largest size. A coupling is the size of eQVzz/h, for the isotope's tabulated quadrupole moment Q (Stone, IAEA, INDC(NDS)-0833, 2021). A site's number counts its element's sites in the structure's order.", "The gradients are those of the magnetic state, whose order, uneven filling of the orbitals or slight distortion can give a site a gradient or an asymmetry that the structure's symmetry forbids. Where it makes a site's atoms differ, the largest is given. An NQR line leaves out the hyperfine field of that order, which would split it.", "The remaining notes are on the crystal's structure and ground state.", "r²SCAN can give a metal moments that are too large, or that the real one lacks, and can choose the wrong order."], "caution": "Some of these results are doubtful; see the notes after them.", "structure": {"cell": {"a": 5.045, "b": 14.377, "c": 6.574}, "sites": [["Ti", "8f", 0, 0.0908, 0.3854], ["Mn", "4a", 0, 0, 0], ["Mn", "8e", 0.25, 0.2638, 0.25], ["Si", "8e", 0.25, 0.4336, 0.25], ["Si", "8f", 0, 0.164, 0.0248]], "relaxed_in": "r²SCAN", "starting_structure": "a guess, made by putting other elements into a known structure and scaling its cell"}, "values": {"sites": {"Ti": {"Vzz_1e21_V_per_m2": -2.52, "asymmetry": 1.0, "isotope": "49Ti", "quadrupole_coupling_size_MHz": 15.1, "highest_NQR_line_MHz": 2.88}, "Mn1": {"Vzz_1e21_V_per_m2": -5.47, "asymmetry": 0.46, "Vzz_axis": "at 37° to its shortest bond (to Si)", "isotope": "55Mn", "quadrupole_coupling_size_MHz": 43.7, "highest_NQR_line_MHz": 12.6}, "Mn2": {"Vzz_1e21_V_per_m2": 5.99, "asymmetry": 0.49, "Vzz_axis": "at 47° to its shortest bond (to Si)", "isotope": "55Mn", "quadrupole_coupling_size_MHz": 47.8, "highest_NQR_line_MHz": 13.8}, "Si1": {"Vzz_1e21_V_per_m2": 3.84, "asymmetry": 0.52}, "Si2": {"Vzz_1e21_V_per_m2": -2.56, "asymmetry": 0.14}}}, "ground_state": {"method": "r²SCAN", "program": "dft", "energy_above_hull_meV_per_atom": 131, "magnetic_order": "ferrimagnetic"}, "notes_on_the_results": {"notes": ["By Löwdin's projections, Mn1's d orbitals hold 6.19 electrons, and dxy + dx²−y² − (dxz + dyz)/2 − dz² is −0.26, with z along the axis of Vzz; Mn2's d orbitals hold 5.92 electrons, and dxy + dx²−y² − (dxz + dyz)/2 − dz² is +0.11, with z along the axis of Vzz. These counts move charge from anions to cations, so they compare only between sites with like neighbours, and to about 0.03 electron. A positive imbalance makes Vzz more positive, but uneven p orbitals, which aren't counted, often outweigh it.", "At Ti, Si1 and Si2, a coarser mesh of k-points may change the gradient by up to a quarter, or by 0.04 × 10²¹ V/m² where it is small.", "Where the asymmetry is near 1, Vzz's sign and axis say little."]}, "run_times": {"this_property": ["r²SCAN single point with electric field gradients, 2 runs (18 atoms, spin-polarised): 94 s (420 k-points) and 2.3 min (756 k-points) on 16 vCPUs (Intel Xeon).", "r²SCAN single point (18 atoms, 420 k-points, spin-polarised): 85 s on 16 vCPUs (Intel Xeon).", "Together these used 84 vCPU-minutes."]}}